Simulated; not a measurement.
{"formula": "KAgPd2F8", "space_group": "P2/m", "property": "Bader charges", "method": {"name": "r²SCAN, with Bader's analysis of the density", "program": "our DFT code", "known_error": "In our tests on over 100 crystals, our DFT code's and VASP's mean charges of an element differed by 0.01 e in the median, and by about 0.3 e at most, in perchlorates, where our DFT code's match a calculation with all the electrons."}, "notes": ["A Bader charge is not an oxidation state: in a salt it's usually smaller, and in an alloy it also counts how the atoms share the space.", "Our own script averages the atoms' charges, and gives any maximum of the density on a bond between two like atoms of a non-metal or metalloid to those atoms.", "The remaining notes are on the crystal's structure and ground state.", "r²SCAN can choose the wrong magnetic order, or give one to a crystal that really has none."], "caution": "The crystal's structure or ground state is in some doubt; see the notes after the results.", "structure": {"cell": {"a": 5.215, "b": 6.766, "c": 5.295, "beta": 91.63}, "sites": [["K", "1a", 0, 0, 0], ["Ag", "1b", 0, 0.5, 0], ["Pd", "2l", 0.5, 0.2549, 0.5], ["F", "2m", 0.3232, 0, 0.6457], ["F", "2n", 0.3143, 0.5, 0.6573], ["F", "4o", 0.253, 0.2665, 0.2207]], "relaxed_in": "r²SCAN", "starting_structure": "a calculated one from the Alexandria database"}, "values": {"mean_charges_e": {"K": 0.9, "Ag": 0.94, "Pd": 1.58, "F": -0.63}, "mean_basin_volumes_Å3": {"K": 18.1, "Ag": 19.0, "Pd": 13.5, "F": 15.2}}, "ground_state": {"method": "r²SCAN", "program": "our DFT code", "energy_above_hull_meV_per_atom": 64, "magnetic_order": "antiferromagnetic"}, "notes_on_the_results": {"notes": ["The remaining notes are on the crystal's structure and ground state.", "Without a U, the gap in r²SCAN of a compound with moments on an open d shell can be several times too narrow."]}, "run_times": {"this_property": ["Our DFT code, r²SCAN single point with Bader charges (24 atoms, 108 k-points, spin-polarised): 42 s on 16 vCPUs (Intel Xeon)."]}}